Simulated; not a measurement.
{"formula": "HfZrCoAs", "space_group": "P2_1/m", "property": "plasma frequency and Fermi velocity", "method": {"name": "r²SCAN", "program": "The DFT code and BoltzTraP2 26.3.1", "known_error": "In our tests on 28 metals, its plasma frequencies missed the measured ones by 13% in the median and were mostly too high, most of all in the magnets Fe and FeSn, at 1.7 and 2.6 times the measured."}, "notes": ["BoltzTraP2 interpolated the bands from 3084 irreducible k-points. The sums over the Fermi surface are at 300 K, without spin–orbit coupling, averaged over magnetic domains. The plasma frequency is Drude's, unscreened. All electrons are taken to have one mean free path λ, which isn't calculated. Correlations that make electrons heavier are left out.", "These are the figures of the magnetic order that is given, and can change much with that order.", "The remaining notes are on the crystal's structure and ground state.", "r²SCAN puts the magnetic metals Cr, Fe and Co too low in energy beside many of their compounds, so one that has been made can seem unstable, most of all where that element is among its competing phases.", "r²SCAN can give a metal moments that are too large, or that the real one lacks, and can choose the wrong order."], "values": {"plasma_frequency_eV": 2.42, "rms_fermi_velocity_1e5_m_per_s": 2.61, "resistivity_times_mean_free_path_1e-16_ohm_m2": 23.4, "lowest_plasma_frequency_eV": 2.14, "highest_plasma_frequency_eV": 2.67, "resistivity_times_mean_free_path_along_best_axis_1e-16_ohm_m2": 19.9, "resistivity_times_mean_free_path_along_worst_axis_1e-16_ohm_m2": 28.7}, "structure": {"cell": {"a": 5.302, "b": 3.679, "c": 7.569, "beta": 109.47}, "sites": [["Hf", "2e", 0.2375, 0.25, 0.4416], ["Zr", "2e", 0.6949, 0.25, 0.9138], ["Co", "2e", 0.6277, 0.25, 0.2931], ["As", "2e", 0.1297, 0.25, 0.7884]], "relaxed_in": "r²SCAN", "starting_structure": "a calculated one, made by putting other elements into a structure from the Materials Project or the Crystallography Open Database and relaxing it with the learned potential PET-OMat"}, "ground_state": {"method": "r²SCAN", "program": "dft", "energy_above_hull_meV_per_atom": 71, "magnetic_order": "antiferromagnetic"}, "notes_on_the_results": {"notes": ["The plasma frequency is 2.67 eV at 12° from [101], 2.41 along b and 2.14 at 9° from [10−1], with a root mean square of 2.42. On their own k-mesh, these sums have 0.57 states per eV and atom at the Fermi level.", "The resistivity times λ is 19.9 × 10⁻¹⁶ Ω m² at 20° from [101], 23.2 along b and 28.7 along [10−1], with a harmonic mean of 23.4."]}, "run_times": {"this_property": ["r²SCAN single point with band energies, 14 runs (16 atoms, 384 k-points, spin-polarised): from 1.7 min (bands at 148 k-points) to 3.1 min (bands at 514 k-points) on 16 vCPUs (AMD EPYC), summing to 36 min.", "BoltzTraP2, band interpolation and Boltzmann transport, 4 runs (16 atoms, 16 bands): from 6 s (148 irreducible k-points) to 58 s (3,084 irreducible k-points) on 4 vCPUs (AMD EPYC), summing to 81 s.", "Together these used 9.6 vCPU-hours."]}}